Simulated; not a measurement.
{"material": "amorphous Nd₀.₆B₀.₄O₁.₀₉N₀.₂₇ on GaN", "family": "amorphous insulators on GaN and silicon carbide", "design": {"channel": "GaN", "host": "Nd", "guest": "B", "share": 0.4, "nitrogen": 0.2}, "what": "one periodic stack of amorphous Nd₀.₆B₀.₄O₁.₀₉N₀.₂₇ and GaN(0001), with two interfaces", "formula": "Ga120Nd29B19H18N134O60", "method": "Quenched from the melt with the learned potential PET-MAD, and partly relaxed in r²SCAN (our DFT code) with the channel's inner planes held. The barriers use this stack's line-up, HSE06 edges for the channel, and dielectric-dependent PBE0 edges for the vibrating glass. The channel is two mirrored halves, whose backs are capped with hydrogen and face each other across a gap.", "check_against_measurements": {"summary": "Barriers for holes were compared with 18 photoemission values from three groups, mostly of simple oxides on GaN. A change of insulator within one group's values was 0.63 eV off, against 1.03 eV for predicting no change, but among the metal oxides alone it was hardly better than predicting no change. Barriers for electrons failed the same check (1.6 eV off, no better than no change), and oxynitrides, the interface's own dipole and the other properties are unchecked.", "properties": {"barrier for holes": {"bar": "missed, with an error in a change of 0.63 eV, where 0.5 was allowed and predicting no change gives 1.03", "least_change_taken_as_resolved": "0.65 eV"}}, "failed": {"barrier for electrons": "an error in a change of 1.63 eV, against a bar of 0.50 and 1.60 for predicting no change"}}, "known_limit": "Against 12 measured cases on GaN and SiC, ten of this method's conduction edges were within about 0.8 eV, as often high as low. MgO's was about 3 eV too low, and that of an oxide of Al and Ti 1.5 eV too high. So a change in the barrier for electrons between insulators was no better than predicting none. Where our DFT code holds a lanthanide's 4f shell in the core, it uses pslibrary's PAW files with an added f projector. That projector was set by agreement with VASP, so a repeat in VASP isn't wholly independent.", "caveats": ["The learned potential treated Nd as La. DFT has Nd with its 4f shell in the core, so the edges leave out any 4f levels.", "By our own rule, a cell is partly crystallised if its cations' strongest Bragg peak is over half a perfect crystal's. Glassy ones have 0.15 to 0.4 of it, and some lie between.", "The hybrid's gaps of these glasses can miss those of real films by about 2 eV either way. Silica's is 9.9 eV against a measured 8.9 (Afanas'ev and Stesmans, 2000), and MgO's barriers on GaN are 2.3 eV for holes and 0.1 for electrons, against a measured 1.2 and 2.8 (Supardan and colleagues, 2019)."], "quench_ps": 13.8, "partly_crystallised": false, "strongest_bragg_peak_of_the_cations": 0.262, "barriers_ev": {"electrons": 2.045, "holes": -0.009}, "r2scan_gap_at_one_k_point_ev": 1.144, "largest_force_left_ev_angstrom": 0.247, "structure_from_learned_potential": {"lattice_angstrom": [[9.567, 5.524, 0.0], [-9.567, 5.524, 0.0], [0.0, 0.0, 48.212]], "sites_fractional": [["Ga", 0.0122, 0.5041, 0.5826], ["Ga", 0.1698, 0.8394, 0.5858], ["Ga", 0.9996, 0.9985, 0.5801], ["Ga", 0.1584, 0.3283, 0.5835], ["Ga", 0.3279, 0.6642, 0.5745], ["Ga", 0.3345, 0.1665, 0.5835], ["Ga", 0.4964, 0.5001, 0.5807], ["Ga", 0.6691, 0.8333, 0.5829], ["Ga", 0.5, 0.9961, 0.586], ["Ga", 0.6717, 0.3381, 0.5826], ["Ga", 0.8346, 0.668, 0.5809], ["Ga", 0.8336, 0.1688, 0.5735], ["N", 0.1679, 0.6756, 0.5678], ["N", 0.3383, 0.0015, 0.5702], ["N", 0.1669, 0.1669, 0.5694], ["N", 0.3245, 0.4943, 0.5682], ["N", 0.501, 0.8307, 0.5695], ["N", 0.5017, 0.3341, 0.5692], ["N", 0.6658, 0.6658, 0.568], ["N", 0.8324, 0.0002, 0.5676], ["N", 0.6634, 0.1652, 0.5697], ["N", 0.8414, 0.5034, 0.5695], ["N", 0.0034, 0.8336, 0.5684], ["N", 0.9997, 0.3342, 0.5666], ["Ga", 0.1647, 0.6685, 0.5273], ["Ga", 0.3334, 0.9996, 0.5294], ["Ga", 0.1674, 0.167, 0.5285], ["Ga", 0.3321, 0.4976, 0.5271], ["Ga", 0.5021, 0.8352, 0.5278], ["Ga", 0.4998, 0.3326, 0.5285], ["Ga", 0.6668, 0.6665, 0.5278], ["Ga", 0.8334, 0.9983, 0.5268], ["Ga", 0.6635, 0.1664, 0.5278], ["Ga", 0.8345, 0.5006, 0.5285], ["Ga", 0.0014, 0.8329, 0.5281], ["Ga", 0.0022, 0.3355, 0.5267], ["N", 0.0, 0.5, 0.5148], ["N", 0.1667, 0.8333, 0.5148], ["N", 0.0, 0.0, 0.5148], ["N", 0.1667, 0.3333, 0.5148], ["N", 0.3333, 0.6667, 0.5148], ["N", 0.3333, 0.1667, 0.5148], ["N", 0.5, 0.5, 0.5148], ["N", 0.6667, 0.8333, 0.5148], ["N", 0.5, 0.0, 0.5148], ["N", 0.6667, 0.3333, 0.5148], ["N", 0.8333, 0.6667, 0.5148], ["N", 0.8333, 0.1667, 0.5148], ["Ga", 0.0, 0.5, 0.4742], ["Ga", 0.1667, 0.8333, 0.4742], ["Ga", 0.0, 0.0, 0.4742], ["Ga", 0.1667, 0.3333, 0.4742], ["Ga", 0.3333, 0.6667, 0.4742], ["Ga", 0.3333, 0.1667, 0.4742], ["Ga", 0.5, 0.5, 0.4742], ["Ga", 0.6667, 0.8333, 0.4742], ["Ga", 0.5, 0.0, 0.4742], ["Ga", 0.6667, 0.3333, 0.4742], ["Ga", 0.8333, 0.6667, 0.4742], ["Ga", 0.8333, 0.1667, 0.4742], ["N", 0.1667, 0.6667, 0.4609], ["N", 0.3333, 1.0, 0.4609], ["N", 0.1667, 0.1667, 0.4609], ["N", 0.3333, 0.5, 0.4609], ["N", 0.5, 0.8333, 0.4609], ["N", 0.5, 0.3333, 0.4609], ["N", 0.6667, 0.6667, 0.4609], ["N", 0.8333, 1.0, 0.4609], ["N", 0.6667, 0.1667, 0.4609], ["N", 0.8333, 0.5, 0.4609], ["N", 0.0, 0.8333, 0.4609], ["N", 1.0, 0.3333, 0.4609], ["Ga", 0.1667, 0.6667, 0.4204], ["Ga", 0.3333, 1.0, 0.4204], ["Ga", 0.1667, 0.1667, 0.4204], ["Ga", 0.3333, 0.5, 0.4204], ["Ga", 0.5, 0.8333, 0.4204], ["Ga", 0.5, 0.3333, 0.4204], ["Ga", 0.6667, 0.6667, 0.4204], ["Ga", 0.8333, 1.0, 0.4204], ["Ga", 0.6667, 0.1667, 0.4204], ["Ga", 0.8333, 0.5, 0.4204], ["Ga", 0.0, 0.8333, 0.4204], ["Ga", 1.0, 0.3333, 0.4204], ["N", 0.0, 0.5, 0.4071], ["N", 0.1667, 0.8333, 0.4071], ["N", 0.0, 0.0, 0.4071], ["N", 0.1667, 0.3333, 0.4071], ["N", 0.3333, 0.6667, 0.4071], ["N", 0.3333, 0.1667, 0.4071], ["N", 0.5, 0.5, 0.4071], ["N", 0.6667, 0.8333, 0.4071], ["N", 0.5, 0.0, 0.4071], ["N", 0.6667, 0.3333, 0.4071], ["N", 0.8333, 0.6667, 0.4071], ["N", 0.8333, 0.1667, 0.4071], ["Ga", 0.0, 0.5, 0.3665], ["Ga", 0.1667, 0.8333, 0.3665], ["Ga", 0.0, 0.0, 0.3665], ["Ga", 0.1667, 0.3333, 0.3665], ["Ga", 0.3333, 0.6667, 0.3665], ["Ga", 0.3333, 0.1667, 0.3665], ["Ga", 0.5, 0.5, 0.3665], ["Ga", 0.6667, 0.8333, 0.3665], ["Ga", 0.5, 0.0, 0.3665], ["Ga", 0.6667, 0.3333, 0.3665], ["Ga", 0.8333, 0.6667, 0.3665], ["Ga", 0.8333, 0.1667, 0.3665], ["N", 0.1667, 0.6667, 0.3532], ["N", 0.3333, 1.0, 0.3532], ["N", 0.1667, 0.1667, 0.3532], ["N", 0.3333, 0.5, 0.3532], ["N", 0.5, 0.8333, 0.3532], ["N", 0.5, 0.3333, 0.3532], ["N", 0.6667, 0.6667, 0.3532], ["N", 0.8333, 1.0, 0.3532], ["N", 0.6667, 0.1667, 0.3532], ["N", 0.8333, 0.5, 0.3532], ["N", 0.0, 0.8333, 0.3532], ["N", 1.0, 0.3333, 0.3532], ["H", 0.3333, 1.0, 0.3321], ["H", 0.1667, 0.1667, 0.3321], ["H", 0.3333, 0.5, 0.3321], ["H", 0.5, 0.8333, 0.3321], ["H", 0.6667, 0.6667, 0.3321], ["H", 0.6667, 0.1667, 0.3321], ["H", 0.8333, 0.5, 0.3321], ["H", 0.0, 0.8333, 0.3321], ["H", 1.0, 0.3333, 0.3321], ["Ga", 0.0004, 0.4952, 0.0003], ["Ga", 0.1632, 0.8284, 0.002], ["Ga", 0.9983, 0.9986, 0.001], ["Ga", 0.1668, 0.3315, 0.0008], ["Ga", 0.3378, 0.664, 0.9975], ["Ga", 0.3357, 0.1659, 0.9981], ["Ga", 0.4982, 0.5002, 0.0002], ["Ga", 0.6676, 0.835, 0.999], ["Ga", 0.502, 0.9998, 0.0016], ["Ga", 0.667, 0.3342, 0.0015], ["Ga", 0.835, 0.6678, 0.0019], ["Ga", 0.8362, 0.1645, 0.0032], ["N", 0.1697, 0.6634, 0.0124], ["N", 0.3321, 0.9974, 0.013], ["N", 0.1691, 0.1645, 0.012], ["N", 0.3321, 0.4977, 0.0134], ["N", 0.5002, 0.8326, 0.0129], ["N", 0.4999, 0.3343, 0.0131], ["N", 0.6662, 0.6666, 0.0127], ["N", 0.8336, 0.9973, 0.0154], ["N", 0.6691, 0.1682, 0.0138], ["N", 0.834, 0.4993, 0.0132], ["N", 0.0002, 0.8345, 0.0145], ["N", 0.0023, 0.3312, 0.0143], ["Ga", 0.168, 0.666, 0.0535], ["Ga", 0.3332, 0.0001, 0.0539], ["Ga", 0.1674, 0.1664, 0.0535], ["Ga", 0.3333, 0.5002, 0.0538], ["Ga", 0.5, 0.8327, 0.0536], ["Ga", 0.4995, 0.3336, 0.0538], ["Ga", 0.6663, 0.6671, 0.0537], ["Ga", 0.8331, 0.9988, 0.0549], ["Ga", 0.667, 0.1668, 0.0546], ["Ga", 0.8336, 0.4998, 0.0541], ["Ga", 0.0001, 0.834, 0.0547], ["Ga", 0.0008, 0.3333, 0.0545], ["N", 0.0, 0.5, 0.0671], ["N", 0.1667, 0.8333, 0.0671], ["N", 0.0, 0.0, 0.0671], ["N", 0.1667, 0.3333, 0.0671], ["N", 0.3333, 0.6667, 0.0671], ["N", 0.3333, 0.1667, 0.0671], ["N", 0.5, 0.5, 0.0671], ["N", 0.6667, 0.8333, 0.0671], ["N", 0.5, 0.0, 0.0671], ["N", 0.6667, 0.3333, 0.0671], ["N", 0.8333, 0.6667, 0.0671], ["N", 0.8333, 0.1667, 0.0671], ["Ga", 0.0, 0.5, 0.1077], ["Ga", 0.1667, 0.8333, 0.1077], ["Ga", 0.0, 0.0, 0.1077], ["Ga", 0.1667, 0.3333, 0.1077], ["Ga", 0.3333, 0.6667, 0.1077], ["Ga", 0.3333, 0.1667, 0.1077], ["Ga", 0.5, 0.5, 0.1077], ["Ga", 0.6667, 0.8333, 0.1077], ["Ga", 0.5, 0.0, 0.1077], ["Ga", 0.6667, 0.3333, 0.1077], ["Ga", 0.8333, 0.6667, 0.1077], ["Ga", 0.8333, 0.1667, 0.1077], ["N", 0.1667, 0.6667, 0.121], ["N", 0.3333, 1.0, 0.121], ["N", 0.1667, 0.1667, 0.121], ["N", 0.3333, 0.5, 0.121], ["N", 0.5, 0.8333, 0.121], ["N", 0.5, 0.3333, 0.121], ["N", 0.6667, 0.6667, 0.121], ["N", 0.8333, 1.0, 0.121], ["N", 0.6667, 0.1667, 0.121], ["N", 0.8333, 0.5, 0.121], ["N", 0.0, 0.8333, 0.121], ["N", 1.0, 0.3333, 0.121], ["Ga", 0.1667, 0.6667, 0.1616], ["Ga", 0.3333, 1.0, 0.1616], ["Ga", 0.1667, 0.1667, 0.1616], ["Ga", 0.3333, 0.5, 0.1616], ["Ga", 0.5, 0.8333, 0.1616], ["Ga", 0.5, 0.3333, 0.1616], ["Ga", 0.6667, 0.6667, 0.1616], ["Ga", 0.8333, 1.0, 0.1616], ["Ga", 0.6667, 0.1667, 0.1616], ["Ga", 0.8333, 0.5, 0.1616], ["Ga", 0.0, 0.8333, 0.1616], ["Ga", 1.0, 0.3333, 0.1616], ["N", 0.0, 0.5, 0.1749], ["N", 0.1667, 0.8333, 0.1749], ["N", 0.0, 0.0, 0.1749], ["N", 0.1667, 0.3333, 0.1749], ["N", 0.3333, 0.6667, 0.1749], ["N", 0.3333, 0.1667, 0.1749], ["N", 0.5, 0.5, 0.1749], ["N", 0.6667, 0.8333, 0.1749], ["N", 0.5, 0.0, 0.1749], ["N", 0.6667, 0.3333, 0.1749], ["N", 0.8333, 0.6667, 0.1749], ["N", 0.8333, 0.1667, 0.1749], ["Ga", 0.0, 0.5, 0.2155], ["Ga", 0.1667, 0.8333, 0.2155], ["Ga", 0.0, 0.0, 0.2155], ["Ga", 0.1667, 0.3333, 0.2155], ["Ga", 0.3333, 0.6667, 0.2155], ["Ga", 0.3333, 0.1667, 0.2155], ["Ga", 0.5, 0.5, 0.2155], ["Ga", 0.6667, 0.8333, 0.2155], ["Ga", 0.5, 0.0, 0.2155], ["Ga", 0.6667, 0.3333, 0.2155], ["Ga", 0.8333, 0.6667, 0.2155], ["Ga", 0.8333, 0.1667, 0.2155], ["N", 0.1667, 0.6667, 0.2288], ["N", 0.3333, 1.0, 0.2288], ["N", 0.1667, 0.1667, 0.2288], ["N", 0.3333, 0.5, 0.2288], ["N", 0.5, 0.8333, 0.2288], ["N", 0.5, 0.3333, 0.2288], ["N", 0.6667, 0.6667, 0.2288], ["N", 0.8333, 1.0, 0.2288], ["N", 0.6667, 0.1667, 0.2288], ["N", 0.8333, 0.5, 0.2288], ["N", 0.0, 0.8333, 0.2288], ["N", 1.0, 0.3333, 0.2288], ["H", 0.3333, 1.0, 0.2499], ["H", 0.1667, 0.1667, 0.2499], ["H", 0.3333, 0.5, 0.2499], ["H", 0.5, 0.8333, 0.2499], ["H", 0.6667, 0.6667, 0.2499], ["H", 0.6667, 0.1667, 0.2499], ["H", 0.8333, 0.5, 0.2499], ["H", 0.0, 0.8333, 0.2499], ["H", 1.0, 0.3333, 0.2499], ["N", 0.1202, 0.739, 0.7645], ["Nd", 0.723, 0.4627, 0.7811], ["B", 0.8623, 0.058, 0.8924], ["B", 0.5796, 0.6977, 0.7947], ["O", 0.1652, 0.3296, 0.9615], ["O", 0.955, 0.9515, 0.6179], ["O", 0.3838, 0.788, 0.8386], ["O", 0.4443, 0.6038, 0.8045], ["Nd", 0.7845, 0.0668, 0.6532], ["B", 0.3157, 0.5208, 0.7363], ["O", 0.6904, 0.4037, 0.6815], ["O", 0.1015, 0.0048, 0.7469], ["O", 0.5462, 0.6335, 0.8491], ["O", 0.8398, 0.509, 0.7335], ["Nd", 0.5072, 0.8176, 0.7197], ["Nd", 0.8258, 0.2957, 0.9334], ["N", 0.7001, 0.8805, 0.9605], ["O", 0.6178, 0.8347, 0.7907], ["Nd", 0.7677, 0.3037, 0.8512], ["O", 0.423, 0.1483, 0.6775], ["B", 0.5044, 0.1667, 0.9603], ["N", 0.3764, 0.1666, 0.9592], ["B", 0.3411, 0.3127, 0.8163], ["O", 0.3098, 0.6353, 0.7489], ["O", 0.4942, 0.5189, 0.9612], ["O", 0.8648, 0.0677, 0.7558], ["Nd", 0.1409, 0.4707, 0.6832], ["O", 0.8953, 0.3639, 0.796], ["O", 0.2927, 0.8422, 0.916], ["O", 0.3451, 0.7022, 0.6791], ["O", 0.1773, 0.5208, 0.8893], ["O", 0.3445, 0.2334, 0.7981], ["O", 0.4217, 0.2312, 0.7222], ["Nd", 0.4936, 0.6848, 0.6435], ["O", 0.4109, 0.147, 0.8962], ["Nd", 0.032, 0.7824, 0.7206], ["O", 0.3275, 0.1706, 0.6214], ["Nd", 0.6992, 0.1021, 0.7783], ["Nd", 0.0433, 0.1492, 0.721], ["O", 0.927, 0.6963, 0.7977], ["B", 0.2074, 0.2997, 0.9392], ["O", 0.5197, 0.9707, 0.6228], ["Nd", 0.5093, 0.3788, 0.9198], ["O", 0.6825, 0.4188, 0.8265], ["O", 0.8315, 0.6993, 0.6201], ["O", 0.6332, 0.2972, 0.9614], ["B", 0.0132, 0.4197, 0.8129], ["N", 0.9133, 0.5733, 0.8661], ["B", 0.3609, 0.1979, 0.6962], ["O", 0.1367, 0.53, 0.8042], ["N", 0.1841, 0.4042, 0.7286], ["O", 0.8963, 0.1941, 0.8936], ["B", 0.9571, 0.0126, 0.8511], ["O", 0.9862, 0.4622, 0.9633], ["O", 0.61, 0.2474, 0.7631], ["B", 0.9912, 0.7579, 0.9513], ["B", 0.4464, 0.5478, 0.831], ["B", 0.027, 0.3626, 0.6301], ["N", 0.0042, 0.5729, 0.6941], ["B", 0.9012, 0.4694, 0.7118], ["O", 0.949, 0.0438, 0.6794], ["Nd", 0.6311, 0.2002, 0.7084], ["O", 0.9013, 0.5122, 0.9153], ["O", 0.514, 0.6497, 0.9217], ["N", 0.4736, 0.9565, 0.7539], ["O", 0.1197, 0.8041, 0.9638], ["O", 0.518, 0.047, 0.9624], ["B", 0.4548, 0.6102, 0.9481], ["Nd", 0.513, 0.8819, 0.9276], ["Nd", 0.3463, 0.0822, 0.7608], ["N", 0.3468, 0.4006, 0.836], ["O", 0.4617, 0.5004, 0.6177], ["Nd", 0.1549, 0.6524, 0.8525], ["O", 0.736, 0.9464, 0.9], ["Nd", 0.6035, 0.8943, 0.8499], ["O", 0.1636, 0.8053, 0.8136], ["O", 0.0574, 0.1211, 0.838], ["O", 0.2599, 0.225, 0.6875], ["Nd", 0.2196, 0.0052, 0.9238], ["O", 0.7327, 0.571, 0.8974], ["N", 0.2503, 0.2738, 0.9158], ["O", 0.1795, 0.8506, 0.6235], ["O", 0.9588, 0.996, 0.9618], ["O", 0.9639, 0.0259, 0.8823], ["N", 0.9408, 0.3156, 0.6546], ["Nd", 0.3529, 0.911, 0.658], ["Nd", 0.1542, 0.6141, 0.9303], ["Nd", 0.5109, 0.3557, 0.6455], ["O", 0.4512, 0.555, 0.731], ["Nd", 0.8758, 0.8809, 0.7741], ["O", 0.9974, 0.7968, 0.9242], ["B", 0.8534, 0.5542, 0.8928], ["O", 0.8433, 0.8963, 0.841], ["N", 0.3707, 0.665, 0.9588], ["Nd", 0.6365, 0.542, 0.7128], ["Nd", 0.771, 0.7715, 0.9244], ["O", 0.8619, 0.6847, 0.9635], ["O", 0.6903, 0.3615, 0.6203], ["O", 0.0895, 0.2854, 0.6198], ["O", 0.5628, 0.5796, 0.6727], ["B", 0.8354, 0.0039, 0.9617], ["B", 0.07, 0.7474, 0.7917], ["Nd", 0.1458, 0.3107, 0.8712], ["Nd", 0.1326, 0.0409, 0.6518], ["N", 0.6034, 0.999, 0.6866], ["B", 0.5336, 0.1467, 0.8922], ["O", 0.6713, 0.6512, 0.7918], ["O", 0.682, 0.096, 0.8259], ["Nd", 0.8892, 0.5179, 0.647], ["O", 0.6513, 0.2769, 0.8985], ["N", 0.7055, 0.8367, 0.6218], ["O", 0.163, 0.9045, 0.6839], ["O", 0.5533, 0.0404, 0.8845], ["N", 0.0646, 0.5005, 0.6193], ["O", 0.0064, 0.3806, 0.8402], ["B", 0.8278, 0.8241, 0.6211], ["O", 0.8493, 0.1369, 0.9646], ["Nd", 0.7754, 0.6481, 0.843], ["Nd", 0.0599, 0.4944, 0.7559], ["Nd", 0.3433, 0.7731, 0.7892], ["O", 0.89, 0.3384, 0.7163], ["O", 0.8059, 0.7565, 0.7333]]}, "structure_after_r2scan": {"lattice_angstrom": [[9.567, 5.524, 0.0], [-9.567, 5.524, 0.0], [0.0, 0.0, 48.212]], "sites_fractional": [["Ga", 0.0068, 0.5036, 0.5838], ["Ga", 0.1697, 0.8402, 0.5865], ["Ga", 0.9993, 0.9993, 0.581], ["Ga", 0.1561, 0.3284, 0.5838], ["Ga", 0.329, 0.6657, 0.5755], ["Ga", 0.3315, 0.1664, 0.5847], ["Ga", 0.4949, 0.4981, 0.5828], ["Ga", 0.6666, 0.8337, 0.584], ["Ga", 0.4963, 0.9939, 0.5861], ["Ga", 0.6671, 0.3373, 0.5841], ["Ga", 0.8332, 0.6674, 0.582], ["Ga", 0.8336, 0.1691, 0.5749], ["N", 0.1667, 0.6742, 0.5687], ["N", 0.3365, 0.0025, 0.5702], ["N", 0.1649, 0.1671, 0.5695], ["N", 0.3246, 0.4949, 0.569], ["N", 0.5012, 0.8313, 0.5689], ["N", 0.4988, 0.3333, 0.5696], ["N", 0.6634, 0.6652, 0.5689], ["N", 0.8318, 0.0, 0.5681], ["N", 0.6626, 0.1656, 0.5704], ["N", 0.8363, 0.5018, 0.5699], ["N", 0.0022, 0.8337, 0.5687], ["N", 0.9984, 0.3356, 0.5668], ["Ga", 0.1647, 0.6685, 0.5281], ["Ga", 0.3332, 0.0001, 0.5298], ["Ga", 0.1672, 0.1669, 0.5289], ["Ga", 0.3323, 0.4977, 0.528], ["Ga", 0.5022, 0.835, 0.5281], ["Ga", 0.4993, 0.3327, 0.5292], ["Ga", 0.6663, 0.6662, 0.5288], ["Ga", 0.8334, 0.9984, 0.5275], ["Ga", 0.6634, 0.1666, 0.5286], ["Ga", 0.8337, 0.5004, 0.5292], ["Ga", 0.0012, 0.8328, 0.5287], ["Ga", 0.0017, 0.3354, 0.5271], ["N", 0.0, 0.5, 0.5148], ["N", 0.1667, 0.8333, 0.5148], ["N", 0.0, 0.0, 0.5148], ["N", 0.1667, 0.3333, 0.5148], ["N", 0.3333, 0.6667, 0.5148], ["N", 0.3333, 0.1667, 0.5148], ["N", 0.5, 0.5, 0.5148], ["N", 0.6667, 0.8333, 0.5148], ["N", 0.5, 0.0, 0.5148], ["N", 0.6667, 0.3333, 0.5148], ["N", 0.8333, 0.6667, 0.5148], ["N", 0.8333, 0.1667, 0.5148], ["Ga", 0.0, 0.5, 0.4742], ["Ga", 0.1667, 0.8333, 0.4742], ["Ga", 0.0, 0.0, 0.4742], ["Ga", 0.1667, 0.3333, 0.4742], ["Ga", 0.3333, 0.6667, 0.4742], ["Ga", 0.3333, 0.1667, 0.4742], ["Ga", 0.5, 0.5, 0.4742], ["Ga", 0.6667, 0.8333, 0.4742], ["Ga", 0.5, 0.0, 0.4742], ["Ga", 0.6667, 0.3333, 0.4742], ["Ga", 0.8333, 0.6667, 0.4742], ["Ga", 0.8333, 0.1667, 0.4742], ["N", 0.1667, 0.6667, 0.4609], ["N", 0.3333, 1.0, 0.4609], ["N", 0.1667, 0.1667, 0.4609], ["N", 0.3333, 0.5, 0.4609], ["N", 0.5, 0.8333, 0.4609], ["N", 0.5, 0.3333, 0.4609], ["N", 0.6667, 0.6667, 0.4609], ["N", 0.8333, 1.0, 0.4609], ["N", 0.6667, 0.1667, 0.4609], ["N", 0.8333, 0.5, 0.4609], ["N", 0.0, 0.8333, 0.4609], ["N", 1.0, 0.3333, 0.4609], ["Ga", 0.1667, 0.6667, 0.4204], ["Ga", 0.3333, 1.0, 0.4204], ["Ga", 0.1667, 0.1667, 0.4204], ["Ga", 0.3333, 0.5, 0.4204], ["Ga", 0.5, 0.8333, 0.4204], ["Ga", 0.5, 0.3333, 0.4204], ["Ga", 0.6667, 0.6667, 0.4204], ["Ga", 0.8333, 1.0, 0.4204], ["Ga", 0.6667, 0.1667, 0.4204], ["Ga", 0.8333, 0.5, 0.4204], ["Ga", 0.0, 0.8333, 0.4204], ["Ga", 1.0, 0.3333, 0.4204], ["N", 0.0, 0.5, 0.4071], ["N", 0.1667, 0.8333, 0.4071], ["N", 0.0, 0.0, 0.4071], ["N", 0.1667, 0.3333, 0.4071], ["N", 0.3333, 0.6667, 0.4071], ["N", 0.3333, 0.1667, 0.4071], ["N", 0.5, 0.5, 0.4071], ["N", 0.6667, 0.8333, 0.4071], ["N", 0.5, 0.0, 0.4071], ["N", 0.6667, 0.3333, 0.4071], ["N", 0.8333, 0.6667, 0.4071], ["N", 0.8333, 0.1667, 0.4071], ["Ga", 0.0, 0.5, 0.3665], ["Ga", 0.1667, 0.8333, 0.3665], ["Ga", 0.0, 0.0, 0.3665], ["Ga", 0.1667, 0.3333, 0.3665], ["Ga", 0.3333, 0.6667, 0.3665], ["Ga", 0.3333, 0.1667, 0.3665], ["Ga", 0.5, 0.5, 0.3665], ["Ga", 0.6667, 0.8333, 0.3665], ["Ga", 0.5, 0.0, 0.3665], ["Ga", 0.6667, 0.3333, 0.3665], ["Ga", 0.8333, 0.6667, 0.3665], ["Ga", 0.8333, 0.1667, 0.3665], ["N", 0.1667, 0.6667, 0.3532], ["N", 0.3333, 1.0, 0.3532], ["N", 0.1667, 0.1667, 0.3532], ["N", 0.3333, 0.5, 0.3532], ["N", 0.5, 0.8333, 0.3532], ["N", 0.5, 0.3333, 0.3532], ["N", 0.6667, 0.6667, 0.3532], ["N", 0.8333, 1.0, 0.3532], ["N", 0.6667, 0.1667, 0.3532], ["N", 0.8333, 0.5, 0.3532], ["N", 0.0, 0.8333, 0.3532], ["N", 1.0, 0.3333, 0.3532], ["H", 0.3333, 1.0, 0.3321], ["H", 0.1667, 0.1667, 0.3321], ["H", 0.3333, 0.5, 0.3321], ["H", 0.5, 0.8333, 0.3321], ["H", 0.6667, 0.6667, 0.3321], ["H", 0.6667, 0.1667, 0.3321], ["H", 0.8333, 0.5, 0.3321], ["H", 0.0, 0.8333, 0.3321], ["H", 1.0, 0.3333, 0.3321], ["Ga", 0.0036, 0.4976, 0.9984], ["Ga", 0.1634, 0.8306, 0.0014], ["Ga", 0.9977, 1.0, 0.0004], ["Ga", 0.1671, 0.3318, 0.9999], ["Ga", 0.3369, 0.6641, 0.9957], ["Ga", 0.3365, 0.1672, 0.9972], ["Ga", 0.498, 0.5009, 0.9989], ["Ga", 0.6677, 0.8357, 0.998], ["Ga", 0.5025, 0.0003, 0.0007], ["Ga", 0.6675, 0.3355, 0.001], ["Ga", 0.8353, 0.6694, 0.001], ["Ga", 0.8361, 0.1658, 0.0023], ["N", 0.1704, 0.6655, 0.0119], ["N", 0.3335, 0.9989, 0.0127], ["N", 0.1697, 0.1651, 0.0118], ["N", 0.3322, 0.4986, 0.0127], ["N", 0.4999, 0.8328, 0.0122], ["N", 0.5007, 0.3359, 0.0127], ["N", 0.666, 0.6671, 0.0122], ["N", 0.8331, 0.9988, 0.015], ["N", 0.6689, 0.1689, 0.0136], ["N", 0.836, 0.5008, 0.0124], ["N", 0.9999, 0.8359, 0.0143], ["N", 0.0028, 0.3324, 0.0137], ["Ga", 0.1681, 0.6661, 0.0529], ["Ga", 0.3333, 0.0002, 0.0535], ["Ga", 0.1675, 0.1665, 0.0532], ["Ga", 0.3332, 0.5004, 0.0532], ["Ga", 0.4997, 0.8326, 0.053], ["Ga", 0.4995, 0.334, 0.0534], ["Ga", 0.6662, 0.6671, 0.0532], ["Ga", 0.8329, 0.999, 0.0545], ["Ga", 0.6669, 0.1667, 0.0542], ["Ga", 0.8341, 0.5001, 0.0535], ["Ga", 1.0, 0.8342, 0.0544], ["Ga", 0.0009, 0.3336, 0.054], ["N", 0.0, 0.5, 0.0671], ["N", 0.1667, 0.8333, 0.0671], ["N", 0.0, 0.0, 0.0671], ["N", 0.1667, 0.3333, 0.0671], ["N", 0.3333, 0.6667, 0.0671], ["N", 0.3333, 0.1667, 0.0671], ["N", 0.5, 0.5, 0.0671], ["N", 0.6667, 0.8333, 0.0671], ["N", 0.5, 0.0, 0.0671], ["N", 0.6667, 0.3333, 0.0671], ["N", 0.8333, 0.6667, 0.0671], ["N", 0.8333, 0.1667, 0.0671], ["Ga", 0.0, 0.5, 0.1077], ["Ga", 0.1667, 0.8333, 0.1077], ["Ga", 0.0, 0.0, 0.1077], ["Ga", 0.1667, 0.3333, 0.1077], ["Ga", 0.3333, 0.6667, 0.1077], ["Ga", 0.3333, 0.1667, 0.1077], ["Ga", 0.5, 0.5, 0.1077], ["Ga", 0.6667, 0.8333, 0.1077], ["Ga", 0.5, 0.0, 0.1077], ["Ga", 0.6667, 0.3333, 0.1077], ["Ga", 0.8333, 0.6667, 0.1077], ["Ga", 0.8333, 0.1667, 0.1077], ["N", 0.1667, 0.6667, 0.121], ["N", 0.3333, 1.0, 0.121], ["N", 0.1667, 0.1667, 0.121], ["N", 0.3333, 0.5, 0.121], ["N", 0.5, 0.8333, 0.121], ["N", 0.5, 0.3333, 0.121], ["N", 0.6667, 0.6667, 0.121], ["N", 0.8333, 1.0, 0.121], ["N", 0.6667, 0.1667, 0.121], ["N", 0.8333, 0.5, 0.121], ["N", 0.0, 0.8333, 0.121], ["N", 1.0, 0.3333, 0.121], ["Ga", 0.1667, 0.6667, 0.1616], ["Ga", 0.3333, 1.0, 0.1616], ["Ga", 0.1667, 0.1667, 0.1616], ["Ga", 0.3333, 0.5, 0.1616], ["Ga", 0.5, 0.8333, 0.1616], ["Ga", 0.5, 0.3333, 0.1616], ["Ga", 0.6667, 0.6667, 0.1616], ["Ga", 0.8333, 1.0, 0.1616], ["Ga", 0.6667, 0.1667, 0.1616], ["Ga", 0.8333, 0.5, 0.1616], ["Ga", 0.0, 0.8333, 0.1616], ["Ga", 1.0, 0.3333, 0.1616], ["N", 0.0, 0.5, 0.1749], ["N", 0.1667, 0.8333, 0.1749], ["N", 0.0, 0.0, 0.1749], ["N", 0.1667, 0.3333, 0.1749], ["N", 0.3333, 0.6667, 0.1749], ["N", 0.3333, 0.1667, 0.1749], ["N", 0.5, 0.5, 0.1749], ["N", 0.6667, 0.8333, 0.1749], ["N", 0.5, 0.0, 0.1749], ["N", 0.6667, 0.3333, 0.1749], ["N", 0.8333, 0.6667, 0.1749], ["N", 0.8333, 0.1667, 0.1749], ["Ga", 0.0, 0.5, 0.2155], ["Ga", 0.1667, 0.8333, 0.2155], ["Ga", 0.0, 0.0, 0.2155], ["Ga", 0.1667, 0.3333, 0.2155], ["Ga", 0.3333, 0.6667, 0.2155], ["Ga", 0.3333, 0.1667, 0.2155], ["Ga", 0.5, 0.5, 0.2155], ["Ga", 0.6667, 0.8333, 0.2155], ["Ga", 0.5, 0.0, 0.2155], ["Ga", 0.6667, 0.3333, 0.2155], ["Ga", 0.8333, 0.6667, 0.2155], ["Ga", 0.8333, 0.1667, 0.2155], ["N", 0.1667, 0.6667, 0.2288], ["N", 0.3333, 1.0, 0.2288], ["N", 0.1667, 0.1667, 0.2288], ["N", 0.3333, 0.5, 0.2288], ["N", 0.5, 0.8333, 0.2288], ["N", 0.5, 0.3333, 0.2288], ["N", 0.6667, 0.6667, 0.2288], ["N", 0.8333, 1.0, 0.2288], ["N", 0.6667, 0.1667, 0.2288], ["N", 0.8333, 0.5, 0.2288], ["N", 0.0, 0.8333, 0.2288], ["N", 1.0, 0.3333, 0.2288], ["H", 0.3333, 1.0, 0.2499], ["H", 0.1667, 0.1667, 0.2499], ["H", 0.3333, 0.5, 0.2499], ["H", 0.5, 0.8333, 0.2499], ["H", 0.6667, 0.6667, 0.2499], ["H", 0.6667, 0.1667, 0.2499], ["H", 0.8333, 0.5, 0.2499], ["H", 0.0, 0.8333, 0.2499], ["H", 1.0, 0.3333, 0.2499], ["N", 0.1269, 0.7097, 0.7616], ["Nd", 0.7275, 0.4292, 0.784], ["B", 0.8516, 0.0574, 0.893], ["B", 0.5849, 0.6656, 0.7959], ["O", 0.1681, 0.322, 0.9611], ["O", 0.9583, 0.9534, 0.6189], ["O", 0.3832, 0.7585, 0.8372], ["O", 0.4488, 0.5667, 0.8045], ["Nd", 0.79, 0.0471, 0.6575], ["B", 0.3071, 0.4843, 0.7342], ["O", 0.6665, 0.3637, 0.6862], ["O", 0.096, 0.9679, 0.7504], ["O", 0.5579, 0.6152, 0.8485], ["O", 0.827, 0.4904, 0.7375], ["Nd", 0.5004, 0.7863, 0.7203], ["Nd", 0.8261, 0.3036, 0.9336], ["N", 0.6998, 0.8813, 0.9597], ["O", 0.6212, 0.8038, 0.794], ["Nd", 0.7518, 0.2588, 0.8535], ["O", 0.4163, 0.1119, 0.6768], ["B", 0.5075, 0.1673, 0.9598], ["N", 0.3802, 0.1682, 0.9587], ["B", 0.3333, 0.2826, 0.8205], ["O", 0.3069, 0.594, 0.7494], ["O", 0.4944, 0.5177, 0.9599], ["O", 0.8684, 0.0434, 0.7567], ["Nd", 0.1345, 0.4498, 0.6823], ["O", 0.8906, 0.3379, 0.7935], ["O", 0.2997, 0.8498, 0.9171], ["O", 0.3386, 0.6709, 0.677], ["O", 0.1732, 0.5189, 0.8865], ["O", 0.337, 0.2017, 0.8027], ["O", 0.3811, 0.1439, 0.7241], ["Nd", 0.5139, 0.6726, 0.6478], ["O", 0.4104, 0.1465, 0.896], ["Nd", 0.0285, 0.7515, 0.7214], ["O", 0.3154, 0.1695, 0.6222], ["Nd", 0.7027, 0.0792, 0.7783], ["Nd", 0.0529, 0.1199, 0.7229], ["O", 0.9465, 0.6824, 0.7979], ["B", 0.2093, 0.2975, 0.9381], ["O", 0.5019, 0.9517, 0.622], ["Nd", 0.5077, 0.3776, 0.918], ["O", 0.7062, 0.4065, 0.8308], ["O", 0.8317, 0.7014, 0.6204], ["O", 0.6373, 0.2975, 0.9612], ["B", 0.0006, 0.3986, 0.8123], ["N", 0.9581, 0.6362, 0.8703], ["B", 0.3453, 0.1443, 0.6968], ["O", 0.1268, 0.5081, 0.8039], ["N", 0.1719, 0.373, 0.7256], ["O", 0.8789, 0.1918, 0.8956], ["B", 0.9552, 0.0083, 0.852], ["O", 0.0011, 0.4708, 0.9614], ["O", 0.5939, 0.2156, 0.7664], ["B", 0.992, 0.7695, 0.951], ["B", 0.4514, 0.5222, 0.8322], ["B", 0.0103, 0.3519, 0.63], ["N", 0.9865, 0.5263, 0.6992], ["B", 0.8743, 0.4298, 0.7169], ["O", 0.9575, 0.0291, 0.6809], ["Nd", 0.6019, 0.153, 0.712], ["O", 0.9039, 0.5157, 0.9152], ["O", 0.5169, 0.6512, 0.9207], ["N", 0.4808, 0.9251, 0.7547], ["O", 0.1208, 0.8158, 0.9635], ["O", 0.5211, 0.0473, 0.9613], ["B", 0.4545, 0.6093, 0.9468], ["Nd", 0.515, 0.8805, 0.9274], ["Nd", 0.3329, 0.0377, 0.7669], ["N", 0.346, 0.3789, 0.8395], ["O", 0.4582, 0.4909, 0.6199], ["Nd", 0.1482, 0.6373, 0.8481], ["O", 0.7265, 0.9375, 0.8987], ["Nd", 0.6018, 0.8644, 0.8484], ["O", 0.1957, 0.8157, 0.8069], ["O", 0.0533, 0.1155, 0.8381], ["O", 0.2604, 0.1922, 0.6877], ["Nd", 0.2248, 0.0055, 0.9237], ["O", 0.7384, 0.5758, 0.8968], ["N", 0.252, 0.2764, 0.914], ["O", 0.1833, 0.8556, 0.6238], ["O", 0.9579, 0.0012, 0.9619], ["O", 0.9604, 0.0386, 0.8828], ["N", 0.9247, 0.2942, 0.6545], ["Nd", 0.3532, 0.8831, 0.6592], ["Nd", 0.1515, 0.6199, 0.9254], ["Nd", 0.494, 0.3337, 0.6497], ["O", 0.4403, 0.5151, 0.7274], ["Nd", 0.8736, 0.8529, 0.7728], ["O", 0.9982, 0.8101, 0.9241], ["B", 0.8713, 0.5782, 0.8938], ["O", 0.8462, 0.8835, 0.8435], ["N", 0.3681, 0.6632, 0.9569], ["Nd", 0.6422, 0.5253, 0.715], ["Nd", 0.7694, 0.7712, 0.9232], ["O", 0.8616, 0.6915, 0.9627], ["O", 0.6699, 0.3548, 0.6219], ["O", 0.0804, 0.2842, 0.619], ["O", 0.5929, 0.566, 0.6729], ["B", 0.8338, 0.0068, 0.9612], ["B", 0.0859, 0.7354, 0.7885], ["Nd", 0.1401, 0.3043, 0.8709], ["Nd", 0.1329, 0.0118, 0.6525], ["N", 0.5928, 0.9618, 0.6873], ["B", 0.5326, 0.1445, 0.8931], ["O", 0.6786, 0.6222, 0.7907], ["O", 0.6854, 0.071, 0.8262], ["Nd", 0.8605, 0.4726, 0.6527], ["O", 0.6498, 0.2745, 0.9003], ["N", 0.7084, 0.8418, 0.6226], ["O", 0.1568, 0.8697, 0.6839], ["O", 0.5564, 0.0424, 0.8839], ["N", 0.0365, 0.4881, 0.6208], ["O", 0.9875, 0.3675, 0.8403], ["B", 0.83, 0.826, 0.6217], ["O", 0.8439, 0.1388, 0.9637], ["Nd", 0.7921, 0.6412, 0.8423], ["Nd", 0.0569, 0.468, 0.7547], ["Nd", 0.3485, 0.7367, 0.7878], ["O", 0.8455, 0.295, 0.7231], ["O", 0.809, 0.7404, 0.7316]]}, "definitions": "The barrier for holes is the channel's valence edge less the insulator's, and that for electrons is the insulator's conduction edge less the channel's. By our own rule, the glass's valence edge passes over one filled level for every 20 anions, which in oxides usually puts it 0.2 to 0.7 eV under the highest, and with nitrogen can put it further. Its conduction edge passes over up to as many empty levels that are spread over fewer than ten atoms.", "run_times": ["r²SCAN and HSE06 on the channel's crystal in our DFT code (4 atoms): 11 s on 16 vCPUs (Intel Xeon).", "melt, quench and vibrations of the glass with PET-MAD, 6 runs (106 atoms): 1,444 to 1,921 s each on 4 vCPUs (AMD EPYC).", "r²SCAN relaxation of the glass in our DFT code, 6 runs (106 atoms): 229 to 517 s each on 16 vCPUs (AMD EPYC, Intel Xeon).", "levels of the glass in our DFT code, once with HSE06 and twice with dielectric-dependent PBE0, 6 runs (106 atoms): 232 to 875 s each on 16 vCPUs (AMD EPYC, Intel Xeon).", "melt and quench of the insulator on the channel with PET-MAD, 10 runs (290 atoms): 1,197 to 2,632 s each on 16 vCPUs (AMD EPYC).", "r²SCAN relaxation of the stack in our DFT code, 10 runs (380 atoms): 529 to 1,975 s each on 16 vCPUs (AMD EPYC, Intel Xeon)."]}